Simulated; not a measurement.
{"formula": "Fe2GaAl", "space_group": "I4/mmm", "property": "magnetic moments under pressure", "method": {"name": "r²SCAN, from cells of slightly less and more volume with the shape and atoms relaxed, at 0 K", "program": "dft", "known_error": "In our tests of r²SCAN on three strongly magnetic metals, the net moment's fall with pressure was within 12% of the measured one in two of them, but three times too small in YFe₂, and in 29 crystals whose d ln m/d ln V was 1 or more, another meta-GGA found no magnetic order in half, and typically differed by a factor of two in the rest."}, "notes": ["The remaining notes are on the crystal's structure and ground state.", "r²SCAN puts the magnetic metals Cr, Fe and Co too low in energy beside many of their compounds, so one that has been made can seem unstable, most of all where that element is among its competing phases.", "r²SCAN can give a metal moments that are too large, or that the real one lacks, and can choose the wrong order."], "caution": "Some of these results are doubtful; see the notes after them.", "values": {"log_moment_slope_with_log_volume": 1.06, "hydrostatic_bulk_modulus_GPa": 123}, "structure": {"cell": {"a": 4.397, "c": 5.322}, "sites": [["Fe", "4d", 0, 0.5, 0.25], ["Ga", "2a", 0, 0, 0], ["Al", "2b", 0, 0, 0.5]], "relaxed_in": "r²SCAN", "starting_structure": "a calculated one from the Alexandria database"}, "ground_state": {"method": "r²SCAN", "program": "dft", "energy_above_hull_meV_per_atom": 80, "magnetic_order": "antiferromagnetic"}, "notes_on_the_results": {"notes": ["With 2% less and more volume (steps of 0.02 in ln V), and the shape and atoms relaxed, in the same magnetic order, the pressure changes by +2.56 and −2.37 GPa, which is a bulk modulus of 123 GPa. Each 1% of volume changes a by 0.40% and c by 0.21%.", "The integral of the spin density's size, which is 1.36 μB per atom, changes by −2.17% when squeezed and by +2.06% when stretched, so d ln m/d ln V is 1.06.", "In this method a strain lowers the structure's energy, so it is mechanically unstable, and these results are for it with its symmetry kept.", "The remaining notes are on the crystal's structure and ground state.", "The crystal's relaxation began in space group Fm-3m with 4 atoms in the primitive cell, and didn't keep that symmetry.", "Another structure of this formula, one built by analogy with a form of Co₂GaAl, in space group P4/mmm, lies 6 meV per atom below the crystal."]}, "run_times": {"this_property": ["r²SCAN relaxation in a fixed cell, 5 runs (8 atoms, 864 k-points, spin-polarised, 1 step): 7 to 13 s each on 16 vCPUs (Intel Xeon), summing to 54 s."]}}